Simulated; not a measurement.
{"formula": "Sr2Ga3Sn", "space_group": "Fmmm", "property": "Bader charges", "method": {"name": "r²SCAN, with Bader's analysis of the density", "program": "our DFT code", "known_error": "In our tests on over 100 crystals, our DFT code's and VASP's mean charges of an element differed by 0.01 e in the median, and by about 0.3 e at most, in perchlorates, where our DFT code's match a calculation with all the electrons."}, "notes": ["A Bader charge is not an oxidation state: in a salt it's usually smaller, and in an alloy it also counts how the atoms share the space.", "Our own script averages the atoms' charges, and gives any maximum of the density on a bond between two like atoms of a non-metal or metalloid to those atoms.", "Electrons between the atoms, as in an electride, count as an atom's unless the density has a maximum there.", "The values leave out spin–orbit coupling."], "structure": {"cell": {"a": 8.837, "b": 9.64, "c": 15.325}, "sites": [["Sr", "8f", 0.25, 0.25, 0.25], ["Sr", "8h", 0, 0.2446, 0], ["Ga", "8i", 0, 0, 0.3408], ["Ga", "16n", 0.2395, 0, 0.4203], ["Sn", "8i", 0, 0, 0.1675]], "relaxed_in": "r²SCAN", "starting_structure": "a calculated one from the Alexandria database"}, "values": {"mean_charges_e": {"Sr": 1.38, "Ga": -0.6, "Sn": -0.96}, "mean_basin_volumes_Å3": {"Sr": 21.2, "Ga": 27.8, "Sn": 37.2}}, "ground_state": {"method": "r²SCAN", "program": "our DFT code", "energy_above_hull_meV_per_atom": 0, "magnetic_order": "none"}, "run_times": {"this_property": ["Our DFT code, r²SCAN single point with Bader charges (12 atoms, 288 k-points): 15 s on 16 vCPUs (AMD EPYC)."]}}